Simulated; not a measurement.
{"formula": "BaAu2Si2", "space_group": "P4/nmm", "property": "optical response and colour of a metal", "method": {"name": "r²SCAN", "program": "dft", "known_error": "In our tests on 21 metals, its reflectance near 633 nm missed the measured one by 4 percentage points in the median, but by 19 to 28 in copper, TiN and AuAl₂, and in an earlier test by 38 in VN."}, "notes": ["The spectrum is that of independent particles, without local fields or spin–orbit coupling. The free electrons' damping isn't calculated, but taken as 0.1 eV. The transitions between bands are smeared by 0.1 eV, and their lifetimes, which would smooth peaks and dips, are left out.", "A reflectance is a flat surface's at normal incidence, and the colour is that of its mirror reflection in daylight. They and ε are means over polarisations. The film is free-standing and has that mean ε, and the sunlight is AM1.5G. The sphere is far smaller than the wavelength, and a value for a range is a mean over photon energy.", "r²SCAN puts the filled d bands of Au too high, so any transitions from them begin too low, in a true metal by some tenths of an eV.", "The lowest plasmon is taken as the first energy at which ε₁ rises through zero with an ε₂ under 2, or under 5 if that zero is sharp. The strongest peak of energy loss can lie far higher. Over 8 eV ε₁ often grazes zero, so the plasmon can be many eV wide, and another zero could have counted. Its energy hasn't been tested against measurement."], "caution": "The crystal's structure or ground state is in some doubt; see the notes after the results.", "structure": {"origin_choice": 2, "cell": {"a": 4.524, "c": 10.427}, "sites": [["Ba", "2c", 0.25, 0.25, 0.2519], ["Au", "2a", 0.75, 0.25, 0], ["Au", "2c", 0.25, 0.25, 0.6196], ["Si", "2b", 0.75, 0.25, 0.5], ["Si", "2c", 0.25, 0.25, 0.8747]], "relaxed_in": "r²SCAN", "starting_structure": "a calculated one from the Open Quantum Materials Database"}, "values": {"unscreened_plasma_energy_of_free_electrons_eV": 5.03, "least_unscreened_plasma_energy_over_polarisations_eV": 3.52, "polarisation_of_plasmon_and_onset": "across c", "lowest_plasmon_eV": 12.13, "interband_onset_eV": null, "reflectance_percent": {"450 nm": 49, "550 nm": 47, "633 nm": 52, "650 nm": 53}, "permittivity_at_633_nm": {"ε1": -2.9, "ε2": 13}, "interband_ε2": {"0.5 eV": 59, "0.75 eV": 28, "1 eV": 20, "1.25 eV": 18, "1.5 eV": 17, "2 eV": 13, "3 eV": 9.7, "5 eV": 6.5}, "plasmonic_quality_−ε1/ε2_at_633_nm": 0.23, "colour_CIELAB": {"L*": 75, "a*": 4, "b*": 0, "C*": 4}, "sunlight_absorbed_by_an_opaque_piece_percent": 40, "daylight_through_a_10_nm_film_percent": 33, "width_of_hyperbolic_range_eV": 0.0, "absorption_of_a_small_sphere_in_water_um2_per_um3": {"400 to 700 nm": 21, "700 to 1350 nm": 7.1}, "mean_interband_ε2_from_800_to_2500_nm": 25}, "ground_state": {"method": "r²SCAN", "program": "dft", "energy_above_hull_meV_per_atom": 65, "magnetic_order": "none"}, "notes_on_the_results": {"notes": ["The free electrons' plasma energy is 5.03 eV (5.6 across c and 3.5 along c). The plasmon is given for light polarised across c, where the crystal conducts best. That polarisation's ε₁ first rises through zero at 4.63 eV, but with an ε₂ of 5.3 that is too damped to count as a plasmon. The lowest zero that is sharp, or has little loss, is the plasmon at 12.13 eV.", "For light polarised across c, the ε₂ of the transitions between bands is already over 1 at 0.3 eV, the lowest energy that is looked at, so no onset is given. A clear window, in which it stays under 1 just above the plasmon, is looked for only where the plasmon lies under 5 eV.", "At 633 nm, depending on the polarisation, it reflects 52% across c and 50% along c, a contrast of 3 points by the unrounded values.", "The absorption of a small sphere of it in water has no strong, clear peak between 0.5 and 5 eV, but rises to 57 μm² per μm³ by 5 eV. The sphere's plasmon needs ε₁ near −3.5 and a small ε₂.", "From 2.32 eV to 4.62 eV, ε₁ is negative for one polarisation and positive for another, and that is the widest of several such stretches. But to count as hyperbolic it has to be larger in size than ε₂ in both, and no such range is 0.05 eV wide. Within that stretch it comes nearest at 2.84 eV, where ε is −5.4 + 11i across c and 4.6 + 8.6i along c.", "The remaining notes are on the crystal's structure and ground state.", "Another structure of this formula, one built by analogy with a form of BaAu₂Ge₂, in space group I4/mmm, lies 6 meV per atom below the crystal."]}, "run_times": {"this_property": ["r²SCAN single point with independent-particle optics (10 atoms, 294 k-points, 147-point k-mesh for the optics, 129 bands, k·p interpolation between the k-points): 63 s on 4 vCPUs (Intel Xeon)."]}}